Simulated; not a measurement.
{"formula": "La2MgNi4Ga3", "space_group": "P-4m2", "property": "relaxed structure and formation energy", "method": {"name": "r²SCAN", "program": "dft", "known_error": "On alloys and other crystals with few anions or none in our tests, it missed measured formation enthalpies by 0.05 eV per atom and volumes by 1.5% on average."}, "notes": ["A learned potential took the relaxation's first steps, and DFT finished it. No distortion of lower symmetry was looked for, except any that an order of spins or orbitals brings, so the crystal may be unstable against one.", "The hull is built from a list of measured and predicted phases of these elements, in the same method. Most of those were relaxed by a learned potential and then loosely by DFT, which in a few left the potential's cell as it was.", "In our tests the cohesive energies of 22 transition metals missed by 0.4 eV per atom on average, and a compound carries its elements' errors in proportion.", "The states at the Fermi level are averaged over about 0.1 eV.", "A label such as Ni1 counts that element's sites, in the structure's order.", "Our list of phases has no other structure of this formula, so none was compared."], "values": {"formation_energy_eV_per_atom": -0.467, "energy_above_hull_meV_per_atom": 52, "cohesive_energy_eV_per_atom": 4.14, "band_gap_eV": 0.0, "states_at_fermi_level_per_eV_per_atom": 0.72, "unenhanced_sommerfeld_coefficient_mJ_per_K2_per_mol_of_atoms": 1.7, "density_g_per_cm3": 6.95, "volume_Å3_per_atom": 17.83, "magnetic_order": "none", "dimensions_of_bonding": 3, "is_polar": false, "nearest_neighbours_Å": {"Ni–Ga": 2.39, "Mg–Ni": 2.55, "La–Ni": 3.19}, "neighbours": {"La": "8 Ni (4 at 3.19 and 4 at 3.21 Å), 6 Ga (4 at 3.22 and 2 at 3.38 Å) and 2 Mg at 3.38 Å", "Mg": "4 Ni at 2.55 Å, 4 Ga at 2.97 Å and 4 La at 3.38 Å [distorted cuboctahedron]", "Ni1 and Ni2": "4 Ga at 2.39 Å, 4 Ni at 2.97 Å and 4 La at 3.19 Å", "Ni3": "3 Ga (1 at 2.45 and 2 at 2.55 Å), 2 Mg at 2.55 Å and 4 La at 3.21 Å", "Ga1": "4 Ni at 2.55 Å, 4 Mg at 2.97 Å and 4 La at 3.38 Å [distorted cuboctahedron]", "Ga2": "5 Ni (4 at 2.39 and 1 at 2.45 Å) and 4 La at 3.22 Å"}, "shortest_distances_of_other_pairs_Å": {"Ga–Ga": 3.76}, "lowest_mixture_of_other_formulas": [{"formula": "LaNiGa", "space_group": "P2_1/c", "share_of_atoms": 0.4, "formation_energy_eV_per_atom": -0.615, "structure_is_from": "the Materials Project"}, {"formula": "Mg2Ni3Ga", "space_group": "R-3m", "share_of_atoms": 0.3, "formation_energy_eV_per_atom": -0.326, "structure_is_from": "OQMD"}, {"formula": "LaNiGa2", "space_group": "Cmmm", "share_of_atoms": 0.2, "formation_energy_eV_per_atom": -0.672, "structure_is_from": "the Materials Project"}, {"formula": "LaNi4Ga", "space_group": "Cmmm", "share_of_atoms": 0.1, "formation_energy_eV_per_atom": -0.408, "structure_is_by_analogy": true}], "energy_above_that_mixture_meV_per_atom": 52}, "structure": {"cell": {"a": 4.2, "c": 10.103}, "sites": [["La", "2g", 0, 0.5, 0.2627], ["Mg", "1a", 0, 0, 0], ["Ni", "1c", 0.5, 0.5, 0.5], ["Ni", "1d", 0, 0, 0.5], ["Ni", "2g", 0, 0.5, 0.8565], ["Ga", "1b", 0.5, 0.5, 0], ["Ga", "2g", 0, 0.5, 0.6139]], "relaxed_in": "r²SCAN", "before_relaxation": {"source": "a calculated one from the Alexandria database", "space_group": "P-4m2", "cell": {"a": 4.184, "c": 10.367}, "sites": [["La", "2g", 0, 0.5, 0.2614], ["Mg", "1a", 0, 0, 0], ["Ni", "1c", 0.5, 0.5, 0.5], ["Ni", "1d", 0, 0, 0.5], ["Ni", "2g", 0, 0.5, 0.8549], ["Ga", "1b", 0.5, 0.5, 0], ["Ga", "2g", 0, 0.5, 0.6171]]}}, "notes_on_the_results": {"notes": ["The formation energy is relative to double hcp La, hcp Mg, ferromagnetic fcc Ni and α-Ga.", "No lower state came from starting with parallel or opposed spins."]}, "run_times": {"relaxation_and_ground_state": ["The learned potential PET-OMat, first guess at the structure, which DFT may not use (10 atoms): 11 s on 4 vCPUs (Intel Xeon).", "r²SCAN single point, 9 runs (10 atoms): from 30 s (216 k-points, light settings) to 3.7 min (196 k-points, spin-polarised, light settings) on 4 vCPUs (Intel Xeon), summing to 15 min.", "r²SCAN single point, 3 runs (20 atoms, spin-polarised, light settings): from 41 s (98 k-points) to 2.6 min (108 k-points) on 16 vCPUs (Intel Xeon), summing to 5.7 min.", "r²SCAN relaxation (10 atoms, 256 k-points, 7 steps): 46 s on 16 vCPUs (AMD EPYC).", "r²SCAN single point with band energies (10 atoms, 256 k-points, bands at 126 k-points): 30 s on 16 vCPUs (Intel Xeon).", "Together these used 2.8 vCPU-hours."]}}